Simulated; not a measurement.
{"formula": "Ca2AuGa7", "space_group": "P4mm", "property": "surface energy and work function", "of": {"face": "(1 1 2)", "terminations": ["2 Ga, with Ca2Ga4 at 0.59 Å beneath it as cut", "AuGa, with Ca2Ga4 at 0.58 Å beneath it as cut"]}, "method": {"name": "r²SCAN on a slab", "program": "dft", "known_error": "In our r²SCAN tests, work functions were 0.2 eV too low on average and up to 0.7 (37 faces of 16 crystals), and five elements' mean surface energies within 21% of measurement; compounds' are untested."}, "notes": ["The surface stress is rough: in our test on one face of a metal, it went from 0.8 to 1.9 N/m with the mesh and the thickness.", "The cut breaks 18.6 Ca–Ga (3.20 to 3.54 Å), 13.3 Ga–Ga (2.60 to 2.97 Å), 2.7 Au–Ga (2.63 Å) and 2.7 Ca–Au (3.21 Å) bonds per nm², for the two new faces together.", "The slab's two sides differ, so its energy and stress are their means, and any pair of numbers is in the order of the terminations.", "The slab is bare and stoichiometric. A learned potential (PET-OMat) chose its cut and starting positions, from which r²SCAN relaxed it, with its middle held. A reconstruction may have been missed, and no other thickness was tried.", "The values leave out spin–orbit coupling."], "caution": "The crystal's structure or ground state is in some doubt; see the notes after the results.", "structure": {"cell": {"a": 4.2, "c": 11.185}, "sites": [["Ca", "1a", 0, 0, 0], ["Ca", "1b", 0.5, 0.5, 0.505], ["Au", "1a", 0, 0, 0.6141], ["Ga", "1a", 0, 0, 0.3898], ["Ga", "1b", 0.5, 0.5, 0.1136], ["Ga", "1b", 0.5, 0.5, 0.8929], ["Ga", "2c", 0.5, 0, 0.2507], ["Ga", "2c", 0.5, 0, 0.7555]], "relaxed_in": "r²SCAN", "starting_structure": "a calculated one from the Materials Project", "slab": {"atoms": 40, "thickness_A": 10.5, "surface_cell": {"a": 5.94, "b": 12.66, "gamma": 90.0}}}, "values": {"mean_surface_energy_J_per_m2": 0.77, "work_function_eV": [4.07, 3.97], "mean_tensile_surface_stress_averaged_over_directions_N_per_m": 1.7, "outer_atoms_move_out_from_slab_middle_A": [{"Ga": -0.07}, {"Au": -0.32, "Ga": -0.04}]}, "ground_state": {"method": "r²SCAN", "program": "dft", "energy_above_hull_meV_per_atom": 0, "magnetic_order": "none"}, "notes_on_the_results": {"notes": ["The remaining notes are on the crystal's structure and ground state.", "Learned potentials relaxed some other structures of this formula and put them higher, and DFT didn't calculate them, so one may still be lower."]}, "run_times": {"this_property": ["The learned potential PET-OMat, first guess at the structure, which DFT may not use (10 atoms): 7 s on 4 vCPUs (Intel Xeon).", "The learned potential PET-OMat, screening and relaxations of candidate slabs, 3 runs (at most 112 atoms): from 33 s (1 face) to 7.1 min (12 faces) on 16 vCPUs (AMD EPYC), summing to 8.3 min.", "r²SCAN relaxation in a fixed cell, 4 runs (cell with vacuum): from 21 s (20 atoms, 49 k-points, 5 steps) to 2.4 min (30 atoms, 36 k-points, 5 steps) on 16 vCPUs (Intel Xeon), summing to 5.5 min.", "r²SCAN single point, 6 runs: from 35 s (10 atoms, 1,250 k-points) to 2.2 min (20 atoms, 100 k-points, cell with vacuum) on 16 vCPUs, summing to 7.5 min.", "r²SCAN single point, 2 runs: 2.1 min (10 atoms, 1,040 k-points) and 7.0 min (30 atoms, 65 k-points, cell with vacuum) on 4 vCPUs (Intel Xeon).", "Together these used 6.3 vCPU-hours.", "These runs were for 4 cuts of its faces together."]}}